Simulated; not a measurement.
{"formula": "BaZnCr2O8", "space_group": "R-3", "property": "Seebeck coefficient against doping and temperature", "of": {"carriers": "electrons"}, "method": {"name": "Boltzmann equation at a constant relaxation time, on HSE06's bands with spin–orbit coupling, as our own script fitted them to its levels and r²SCAN's", "program": "The DFT code and BoltzTraP2 26.3.1", "known_error": "In our only tests with gaps over 1 eV in r²SCAN, on three oxides and TiCoSb, whose gaps reach 2.2 eV, it fell short of all 14 measured coefficients, typically by a third."}, "notes": ["BoltzTraP2 interpolated the bands from 160 k-points that symmetry leaves distinct, and misses further points near the edges by about 1 meV.", "Each mass is that of one parabolic band with as many electrons and the same conductivity or Seebeck coefficient.", "The values without an axis are for grains of all orientations side by side.", "While one sign of carrier conducts, the coefficient depends on how the relaxation time changes with energy, and not on its length. The second set of values has scattering in proportion to the density of states, which in doped crystals missed measurements by more, nearly always falling short, and sometimes had the wrong sign.", "Doping only moves the Fermi level in the static crystal's bands, which is crude at 10²¹ per cm³. Phonon drag and polarons are left out, and whether the crystal can be so doped or so heated isn't calculated.", "The remaining notes are on the crystal's structure and ground state.", "In a chromate or an alkali metal's vanadate, the gap in r²SCAN can be too wide, as four were by 15 to 23% in our tests."], "caution": "Some of these results are doubtful; see the notes after them.", "values": {"net_doping_per_cm3": [1e+18, 1e+19, 1e+20, 1e+21], "seebeck_coefficient_microvolt_per_K": {"300 K": [-751, -552, -354, -157], "600 K": [-807, -609, -410, -212], "900 K": [-842, -644, -445, -247]}, "seebeck_coefficient_with_scattering_by_density_of_states_microvolt_per_K": {"300 K": [-728, -530, -331, -134], "600 K": [-782, -583, -385, -186], "900 K": [-816, -618, -419, -220]}, "seebeck_coefficient_by_axis_microvolt_per_K": {"a": {"300 K": [-746, -548, -350, -151], "600 K": [-796, -598, -399, -200], "900 K": [-828, -629, -430, -231]}, "c": {"300 K": [-868, -670, -471, -267], "600 K": [-917, -719, -520, -318], "900 K": [-927, -728, -530, -329]}}, "conductivity_over_relaxation_time_1e18_per_ohm_m_s": {"300 K": [0.0054, 0.054, 0.53, 4.9], "600 K": [0.0036, 0.036, 0.36, 3.3], "900 K": [0.0025, 0.025, 0.25, 2.4]}, "conductivity_over_relaxation_time_by_axis_1e18_per_ohm_m_s": {"a": {"300 K": [0.0078, 0.078, 0.77, 7.0], "600 K": [0.005, 0.05, 0.49, 4.5], "900 K": [0.0032, 0.032, 0.32, 3.0]}, "c": {"300 K": [0.00057, 0.0057, 0.058, 0.72], "600 K": [0.001, 0.01, 0.1, 1.1], "900 K": [0.0011, 0.011, 0.11, 1.1]}}, "fermi_level_above_the_conduction_band_bottom_eV": {"300 K": [-0.18, -0.12, -0.06, 0.01], "600 K": [-0.4, -0.28, -0.16, -0.04], "900 K": [-0.65, -0.47, -0.29, -0.1]}, "conductivity_mass_in_electron_masses": {"300 K": [5.2, 5.2, 5.3, 5.7], "600 K": [7.7, 7.7, 7.8, 8.4], "900 K": [11, 11, 11, 12]}, "seebeck_mass_in_electron_masses": {"300 K": [7.3, 7.3, 7.2, 6.5], "600 K": [5.7, 5.7, 5.7, 5.3], "900 K": [5.0, 4.9, 4.9, 4.7]}, "highest_power_factor_over_relaxation_time_1e10_W_per_m_K2_s": {"300 K": 12, "600 K": 15, "900 K": 14}, "doping_at_that_power_factor_per_cm3": {"300 K": 7e+20, "600 K": 1e+21, "900 K": 1e+21}, "seebeck_coefficient_at_that_power_factor_microvolt_per_K": {"300 K": -183, "600 K": -212, "900 K": -247}, "gap_of_these_bands_eV": 4.1}, "structure": {"cell": {"a": 5.033, "c": 21.864}, "sites": [["Ba", "3a", 0, 0, 0], ["Zn", "3b", 0, 0, 0.5], ["Cr", "6c", 0, 0, 0.2437], ["O", "6c", 0, 0, 0.3188], ["O", "18f", 0.0143, 0.3613, 0.8889]], "relaxed_in": "r²SCAN", "starting_structure": "a calculated one from the Alexandria database"}, "ground_state": {"method": "r²SCAN", "program": "dft", "energy_above_hull_meV_per_atom": 29, "magnetic_order": "none"}, "notes_on_the_results": {"notes": ["The electrons are so heavy that they may hop rather than move in bands, which the calculation assumes.", "The bands are r²SCAN's, corrected by a fit to HSE06's own levels at 42 k-points. Near the edges the fit misses a point that is left out of it by about 5 meV, on average.", "The bands have a gap of 4.10 eV, against a gap of 2.91 eV in r²SCAN with spin–orbit coupling.", "Within 0.3 eV of their bottom, the conduction bands have minima at a point near k = (0.65, −0.33, 0.56) (2 valleys), at the zone-boundary point k = (0, 0.5, 1) (3 valleys, 0.15 eV higher), at the zone-boundary point k = (0, 0, 1.5) (one valley, 0.21 eV higher) and at a point near k = (0.46, −0.05, 0.83) (6 valleys, 0.28 eV higher). Here k is in the reciprocal axes of the conventional cell. Valleys with a barrier of under 15 meV between them count as one.", "The highest power factor is sought among the dopings of 10¹⁷ to 10²¹ per cm³ that give the coefficient the carriers' own sign, and leave the Fermi level within 0.5 eV of the gap. At 600 and 900 K it is still rising at one of those limits."]}, "run_times": {"this_property": ["r²SCAN+SOC single point with band energies, 4 runs (12 atoms, 81 k-points): from 6 s (bands at 5 k-points) to 29 s (bands at 141 k-points) on 16 vCPUs (AMD EPYC), summing to 57 s.", "Gaussian-process model of a hybrid's correction to the bands, 3 runs: 1 to 2 s each on 4 vCPUs (AMD EPYC), summing to 5 s.", "HSE06+SOC single point with band energies, 2 runs (12 atoms, 25 k-points, light settings): 54 s (bands at 21 k-points) and 63 s (bands at 16 k-points) on 16 vCPUs (AMD EPYC).", "BoltzTraP2, band interpolation and Boltzmann transport (12 atoms, 12 bands, 160 irreducible k-points): 7 s on 4 vCPUs (AMD EPYC).", "BoltzTraP2, band interpolation and search for valleys (12 atoms, 12 bands, 160 irreducible k-points): 4 s on 4 vCPUs (AMD EPYC).", "Together these used 47 vCPU-minutes."]}}